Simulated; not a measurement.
{"formula": "NiMn2O4", "space_group": "Fdd2", "property": "relaxed structure and formation energy", "method": {"name": "r²SCAN+U (U = 2.4 eV on Ni and 1.7 eV on Mn)", "program": "dft", "known_error": "On oxides and halides with a U in our tests, it missed measured formation enthalpies by 0.03 eV per atom and volumes by 1% on average. Its competing phases and elements may have used any of our builds. Put on one zero, their energies agreed within 0.13 meV per atom in nine of ten, but about one magnetic run in fifty ended in another state."}, "notes": ["A learned potential took the relaxation's first steps, and DFT finished it. No distortion of lower symmetry was looked for, except any that an order of spins or orbitals brings, so the crystal may be unstable against one.", "The hull is built from a list of measured and predicted phases of these elements, in the same method. Most of those were relaxed by a learned potential and then loosely by DFT, which in a few left the potential's cell as it was.", "The energies of the metals with a U, and of O₂, F₂ and Cl₂, each have a shift that is fitted to measured formation enthalpies.", "A label such as O1 counts that element's sites, in the structure's order.", "The formation energy is relative to Ni's fitted energy, Mn's fitted energy and O₂'s fitted energy.", "The relaxed crystal is itself among the listed phases, one from the Materials Project.", "In our tests on oxides, the gap in r²SCAN with a U missed measured ones by 0.5 eV on average, and was about as often too wide as too narrow.", "r²SCAN+U can choose the wrong magnetic order, or give one to a crystal that really has none.", "With a U, an order of the d orbitals can distort a crystal far more than it really does."], "caution": "Some of these results are doubtful; see the notes after them.", "structure": {"cell": {"a": 8.3, "b": 9.401, "c": 7.722}, "sites": [["Ni", "8a", 0, 0, 0], ["Mn", "16b", 0.1169, 0.127, 0.6083], ["O", "16b", 0.0999, 0.115, 0.3594], ["O", "16b", 0.1152, 0.3798, 0.1059]], "relaxed_in": "r²SCAN+U (U = 2.4 eV on Ni and 1.7 eV on Mn)", "before_relaxation": {"source": "a calculated one from the Materials Project", "space_group": "I4_1/amd", "origin_choice": 2, "cell": {"a": 5.85, "c": 9.223}, "sites": [["Ni", "4a", 0, 0.75, 0.125], ["Mn", "8d", 0, 0, 0.5], ["O", "16h", 0, 0.0254, 0.2527]]}}, "values": {"formation_energy_eV_per_atom": -1.739, "energy_above_hull_meV_per_atom": 68, "band_gap_eV": 1.49, "gap_is_direct": false, "least_direct_gap_eV": 1.57, "density_g_per_cm3": 5.13, "volume_Å3_per_atom": 10.76, "magnetic_order": "antiferromagnetic", "kind_of_order_is_decided_in_this_method": true, "net_moment_μB_per_formula_unit": 0.0, "dimensions_of_bonding": 3, "is_polar": true, "nearest_neighbours_Å": {"Mn–O": 1.92, "Ni–O": 1.97}, "neighbours": {"Ni": "4 O (2 at 1.97 and 2 at 1.99 Å) [NiO₄ tetrahedron, angles 102 to 129°]", "Mn": "6 O (4 at 1.92 to 1.94 and 2 at 2.25 to 2.32 Å) [MnO₆ octahedron, uneven bonds, angles 81 to 99°]", "O1": "3 Mn (1 at 1.93, 1 at 1.94 and 1 at 2.25 Å) and 1 Ni at 1.97 Å", "O2": "3 Mn (1 at 1.92, 1 at 1.93 and 1 at 2.32 Å) and 1 Ni at 1.99 Å"}, "shortest_distances_of_other_pairs_Å": {"Mn–Mn": 2.83, "Ni–Mn": 3.2, "Ni–Ni": 3.68}, "lowest_mixture_of_other_formulas": [{"formula": "Mn3O4", "space_group": "I4_1/amd", "share_of_atoms": 0.5, "formation_energy_eV_per_atom": -2.061}, {"formula": "NiMnO3", "space_group": "R-3", "share_of_atoms": 0.357, "formation_energy_eV_per_atom": -1.655, "structure_is_from": "the Materials Project"}, {"formula": "NiO", "space_group": "Fm-3m", "share_of_atoms": 0.143, "formation_energy_eV_per_atom": -1.234, "structure_is_from": "the Materials Project"}], "energy_above_that_mixture_meV_per_atom": 59}, "measured": ["Measured on NiMn2O4 (Fd-3m): saturation moment per atom 0.0943 μB (cation distribution parameter y = 0.80).", "Measured on NiMn2O4 (phase not stated): saturation moment per atom 0.25 μB (4.2 K, cation distribution parameter y = 0.93).", "Measured on NiMn2O4 (spinel, Fd-3m): saturation moment per atom 0.25 μB.", "Measured on Mn2NiO4 (Fd-3m): volume 10.77 Å³/atom (diffraction)."], "notes_on_the_results": {"notes": ["The crystal's relaxation began in space group I4_1/amd with 14 atoms in the primitive cell, and didn't keep that symmetry.", "Through its 4 O, Ni shares corners with 12 Mn. Through its 6 O, Mn shares edges with 6 Mn, and corners with 6 Ni.", "The crystal lies 68 meV per atom above another structure of this formula, one built by analogy with a form of NiAl₂O₄, in space group P4_122. That structure has a formation energy of −1.807 eV per atom and 10.7 Å³ per atom, and is listed with 28 atoms in its primitive cell. On its own mesh of k-points, that structure's gap is 1.2 eV in r²SCAN+U (a full calculation may find another magnetic order, and a gap that differs by about 1 eV).", "Occupations of the d shells' natural orbitals, out of 1 for each spin, with U = 1.7 eV on Mn and 2.4 eV on Ni: Ni, majority 1.00 × 3, 0.99 × 2 and minority 1.00, 0.99 × 2, 0.13, 0.11; Mn, majority 1.00, 0.99 × 2, 0.98, 0.46 and minority 0.26, 0.14, 0.09, 0.07 × 2.", "The electrons with a U may settle in several states, and this is the lowest that a search found in this cell. The orbitals with a U have less symmetry than the starting structure, and the atoms were free to follow.", "The band gap is indirect, from a point near k = (0.6, 0.38, 0.07) to a point near k = (0.97, 0.48, 0). At their nearest, the two edges' k-points lie 0.29 Å⁻¹ apart. The least direct gap lies at a point near k = (0.92, 0.5, 0). Here k is in the reciprocal axes of the conventional cell."]}, "run_times": {"relaxation_and_ground_state": ["The learned potential PET-OMat, first guess at the structure, which DFT may not use (14 atoms): 11 s on 4 vCPUs (AMD EPYC).", "r²SCAN+U single point (14 atoms, 75 k-points, spin-polarised): 21 s on 4 vCPUs (AMD EPYC).", "r²SCAN+U search for the lowest filling of the orbitals, 3 runs (14 atoms, 16 k-points, spin-polarised, light settings): 27 s to 4.9 min each on 4 vCPUs (AMD EPYC), summing to 9.4 min.", "r²SCAN+U single point, 21 runs (14 atoms, spin-polarised): from 8 s (32 k-points, light settings) to 42 s (4×4×4 k-mesh) on 4 vCPUs (AMD EPYC), summing to 9.5 min.", "r²SCAN+U single point, 6 runs (spin-polarised): from 13 s (28 atoms, 32 k-points, light settings) to 44 s (14 atoms, 256 k-points) on 16 vCPUs (AMD EPYC), summing to 2.3 min.", "r²SCAN+U relaxation (14 atoms, 75 k-points, spin-polarised, 10 steps): 94 s on 4 vCPUs (AMD EPYC).", "r²SCAN+U relaxation, 5 runs (14 atoms, spin-polarised): from 21 s (60 k-points, 5 steps) to 40 s (4×4×4 k-mesh, 9 steps) on 16 vCPUs (AMD EPYC), summing to 2.5 min.", "r²SCAN+U single point with band energies, 3 runs (14 atoms, 256 k-points, spin-polarised): from 19 s (bands at 47 k-points) to 32 s (bands at 134 k-points) on 16 vCPUs (AMD EPYC), summing to 78 s.", "Together these used 3.0 vCPU-hours."]}}